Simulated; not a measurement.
{"formula": "AgGaSe2", "space_group": "I-42d", "property": "surface energy and band edges", "of": {"face": "(1 1 0)", "termination": "Se, with AgGa at 0.14 Å beneath it as cut"}, "method": {"name": "r²SCAN on a slab, with HSE06 for the band edges that are marked so", "program": "dft", "known_error": "In our tests on ten faces, ionisation energies were on average 0.4 eV off in HSE06 and 0.8 in r²SCAN, and up to 1.1 and 1.7 too low (MgO), and seven faces' affinities 0.3 and 0.4 eV off on average, and up to 0.9 and 1.2; the surface energy is untested."}, "notes": ["The cut breaks 4.3 Ag–Se (2.65 Å) and 4.3 Ga–Se (2.42 Å) bonds per nm², for the two new faces together.", "The slab is bare and stoichiometric. A learned potential (PET-OMat) chose its cut and starting positions, from which r²SCAN relaxed it, with its middle held. A reconstruction may have been missed.", "The remaining notes are on the crystal's structure and ground state.", "r²SCAN puts Cu's and Ag's filled d levels too high, so such a compound's gap is typically 0.6 to 1.1 eV too narrow, and can close."], "structure": {"cell": {"a": 6.016, "c": 10.995}, "sites": [["Ag", "4a", 0, 0, 0], ["Ga", "4b", 0, 0, 0.5], ["Se", "8d", 0.2823, 0.25, 0.125]], "relaxed_in": "r²SCAN", "starting_structure": "a measured one from the Crystallography Open Database", "slab": {"atoms": 40, "thickness_A": 21.3, "surface_cell": {"a": 6.95, "b": 6.95, "gamma": 104.5}}}, "values": {"surface_energy_J_per_m2": 0.35, "ionisation_energy_eV": 5.66, "electron_affinity_eV": 4.82, "ionisation_energy_hse06_eV": 6.03, "electron_affinity_hse06_eV": 4.63, "gap_at_face_eV": 0.84, "tensile_surface_stress_averaged_over_directions_N_per_m": 0.7, "outer_atoms_move_out_from_slab_middle_A": {"Se": 0.41}}, "ground_state": {"method": "r²SCAN", "program": "dft", "energy_above_hull_meV_per_atom": 0, "magnetic_order": "none"}, "run_times": {"this_property": ["The learned potential PET-OMat, first guess at the structure, which DFT may not use (8 atoms): 9 s on 4 vCPUs (AMD EPYC).", "The learned potential PET-OMat, screening and relaxations of candidate slabs, 3 runs (at most 128 atoms): from 45 s (1 face) to 5.0 min (13 faces) on 16 vCPUs, summing to 7.1 min.", "r²SCAN relaxation in a fixed cell, 6 runs (cell with vacuum): from 1.9 min (24 atoms, 16 k-points, 3 steps) to 12 min (72 atoms, 8 k-points, 4 steps) on 16 vCPUs, summing to 33 min.", "r²SCAN single point, 8 runs (cell with vacuum): from 32 s (24 atoms, 25 k-points) to 5.8 min (72 atoms, 10 k-points) on 16 vCPUs, summing to 15 min.", "r²SCAN single point, 5 runs: from 23 s (8 atoms, 175 k-points) to 2.2 min (24 atoms, 9 k-points, cell with vacuum) on 4 vCPUs (AMD EPYC), summing to 5.5 min.", "r²SCAN single point with band energies, 3 runs (cell with vacuum): from 90 s (32 atoms, 25 k-points, bands at 20 k-points) to 12 min (72 atoms, 10 k-points, bands at 14 k-points) on 16 vCPUs (AMD EPYC), summing to 21 min.", "r²SCAN single point with band energies, 2 runs (8 atoms, bands at 1 k-point): 8 s (75 k-points) and 10 s (5×5×5 k-mesh) on 4 vCPUs (AMD EPYC).", "HSE06 single point with band energies (8 atoms, 75 k-points, bands at 2 k-points): 69 s on 16 vCPUs (AMD EPYC).", "HSE06 single point, 2 runs (24 atoms, 9 k-points, cell with vacuum): 4.0 to 5.1 min each on 16 vCPUs (AMD EPYC).", "HSE06 single point (48 atoms, 3 k-points, cell with vacuum): 13 min on 32 vCPUs (AMD EPYC).", "Together these used 30 vCPU-hours.", "These runs were for 3 cuts of its faces together."]}}